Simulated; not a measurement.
{"material": "Rh2Ga9", "space_group": "P2_1/c (14)", "method": "Plane-wave PAW DFT in our DFT code, on a perfect, fully ordered crystal, which may really be disordered, or stable only at another pressure or temperature. The main method, r²SCAN, relaxed it at 0 K within its space group, and searched its primitive cell for a lower electronic or magnetic state. Its Fermi surface is in r²SCAN, PBEsol, LAK (the meta-GGA of Lebeda, Aschebrock and Kümmel), HSE06 and r²SCAN with spin–orbit coupling, all from that structure and any moments, with no further search. Spin–orbit coupling is left out unless it's named. The interpolated bands were cut into sheets at a row of energies, for a thermal mean at 295 K, and Chambers's formula was summed over the electrons' semiclassical orbits on them, without magnetic breakdown. Except in any section on phonons, the scattering isn't calculated. Every state is assumed to have either the same mean free path λ or the same relaxation time, whose size then cancels from the weak-field Hall coefficient. In r²SCAN, PBEsol and r²SCAN with spin–orbit coupling the sheets are the program's coarser ones, since the run with the usual ones failed. The Hall tensors for assumed scattering in r²SCAN, PBEsol and r²SCAN with spin–orbit coupling, at 295 K, and any bands' parts of them, come instead from further runs, in which our own code summed the weak-field limit of Chambers's formula over the sheets' triangles, with no orbits. Those sheets were cut at the usual accuracy, though in PBEsol and r²SCAN with spin–orbit coupling without the program's optional refinement.", "definitions": "The Hall tensor R is that of E = (R B) × J, and is negative for electrons. Its mean is a third of its trace. The Hall density is 1/|eR|, from that mean, and counts the carriers only for a single round pocket. ρλ is the resistivity times an equal path, and its mean is that of the mean conductivity. The Hall mobility is the size of the mean R over the mean resistivity, so in an anisotropic metal it mixes directions. It's left out where the anisotropy is extreme, or puts it above the mobility for every choice of axes. The ballistic conductance is per area of the named plane. x lies along a, y in the plane of a and b, and z at right angles to both.", "tests": "Our tests, as shares of a Hall tensor's largest component (or of 0.5e-10 m³/C, if that is more), for assumed scattering: in the main method, finer meshes and sheets moved about 4,000 metals' tensors at 0 K by a median 0.3%, about one in 100 by over 10%, and the worst by 56%. Our own sum over the triangles stands in for the orbits where the usual sheets failed, where ρλ differs over tenfold between directions, or where the tensors at 0 and 295 K lie very far apart. In PBEsol, VASP with BoltzTraP2 repeated 131 cells of up to 8 atoms within a median 2.5% for equal paths and 5% for equal times, though a tenth were over about 20% off, and the worst 73%. The finer settings moved the mean transverse magnetoresistance at 100 T nm by a median 0.3% of itself and up to 20%, where it's over 0.001%. HSE06's k-mesh is twice as coarse as the others', and neither it nor the phonons' meshes were tested.", "lab_check": "Our Hall coefficients missed their lab check, which was fixed beforehand for equal paths. In 15 nonmagnetic compounds at room temperature, two of them silicides and none an aluminide, the main method's differed from the measured ones by a median 59%, with one sign wrong, and 5 of 14 elements' signs were wrong too. For equal times the compounds' differed by 57%, with no sign wrong. With the phonons' own scattering they differed by 39%, with no sign wrong, in the 14 that gave a value. Most of the measurements are of films or were read off figures, and three doubtful ones were left out. Other studies of three of our worst misses, which we looked for only afterwards, differ from those used by up to tenfold and lie nearer to ours, so these figures may overstate our errors up to twofold.", "series": ["The Ga–Rh system: Hall coefficients"], "doubts": ["Some of these results are doubtful; see the notes after them."], "with_the_phonons'_scattering": "Its phonons weren't calculated, so its stability is unchecked too.", "Hall_coefficient_at_295_K_for_assumed_scattering_1e-10_m3_C": {"r²SCAN": {"equal_mean_free_paths": {"xx": 0.0, "xz": -1.41, "yy": 3.32, "zx": -1.35, "zz": 1.54, "mean": 1.62}, "equal_relaxation_times": {"xx": -0.656, "xz": 0.399, "yy": 6.05, "zx": 0.072, "zz": 1.53, "mean": 2.31}}, "PBEsol": {"equal_mean_free_paths": {"xx": -1.14, "xz": -0.592, "yy": 3.12, "zx": -0.735, "zz": 1.34, "mean": 1.11}, "equal_relaxation_times": {"xx": -0.953, "xz": 0.703, "yy": 5.97, "zx": 0.325, "zz": 1.97, "mean": 2.33}}, "LAK": {"equal_mean_free_paths": {"xx": -0.074, "xz": -2.61, "yy": 4.15, "zx": -2.34, "zz": 1.81, "mean": 1.96}, "equal_relaxation_times": {"xx": -0.836, "xz": -0.24, "yy": 6.29, "zx": -0.44, "zz": 1.22, "mean": 2.23}}, "HSE06": {"equal_mean_free_paths": {"xx": 1.36, "xz": -3.33, "yy": 4.12, "zx": -2.71, "zz": 0.68, "mean": 2.05}, "equal_relaxation_times": {"xx": -0.124, "xz": -0.826, "yy": 6.26, "zx": -0.742, "zz": 0.804, "mean": 2.31}}, "r²SCAN with spin–orbit coupling": {"equal_mean_free_paths": {"xx": 0.091, "xz": -1.28, "yy": 3.23, "zx": -1.21, "zz": 0.709, "mean": 1.34}, "equal_relaxation_times": {"xx": -0.246, "xz": 0.734, "yy": 5.98, "zx": 0.482, "zz": 0.692, "mean": 2.14}}}, "its_mean_for_equal_paths": {"sign": "All 5 methods with a value have it positive, though they share that assumption.", "range_across_methods_1e-10_m3_C": 0.94, "as_percent_of_their_mean_size": 58.0}, "from_that_mean": {"r²SCAN": {"sign": "as of holes", "Hall_density_1e22_per_cm3": 3.85, "Hall_density_per_atom": 0.629, "Hall_mobility_for_each_nm_of_path_cm2_V_s": 0.608}, "PBEsol": {"sign": "as of holes", "Hall_density_1e22_per_cm3": 5.63, "Hall_density_per_atom": 0.919, "Hall_mobility_for_each_nm_of_path_cm2_V_s": 0.441}, "LAK": {"sign": "as of holes", "Hall_density_1e22_per_cm3": 3.18, "Hall_density_per_atom": 0.519, "Hall_mobility_for_each_nm_of_path_cm2_V_s": 0.695}, "HSE06": {"sign": "as of holes", "Hall_density_1e22_per_cm3": 3.04, "Hall_density_per_atom": 0.496, "Hall_mobility_for_each_nm_of_path_cm2_V_s": 0.744}, "r²SCAN with spin–orbit coupling": {"sign": "as of holes", "Hall_density_1e22_per_cm3": 4.64, "Hall_density_per_atom": 0.757, "Hall_mobility_for_each_nm_of_path_cm2_V_s": 0.498}}, "by_band_in_r²SCAN_for_equal_paths": {"about": "The bands near the Fermi level, upwards in energy, but for those with next to no part. Two that a screw axis sticks together on a face of the zone count as one.", "bands": [{"percent_of_the_conductivity": 5.2, "part_of_the_mean_Hall_coefficient_1e-10_m3_C": 2.03}, {"percent_of_the_conductivity": 93.1, "part_of_the_mean_Hall_coefficient_1e-10_m3_C": 0.428}, {"percent_of_the_conductivity": 1.7, "part_of_the_mean_Hall_coefficient_1e-10_m3_C": -0.84}]}, "magnetoresistance": {"about": "The rise of the resistivity in a field, in % and to no finer than 0.001, for equal paths. It depends only on the field times the path. A mean is over fields and currents along x, y and z. These values have no lab check.", "transverse_mean": {"r²SCAN": {"100 T nm": 3.5, "1000 T nm": 65.0}, "PBEsol": {"100 T nm": 3.8, "1000 T nm": 69.0}, "LAK": {"100 T nm": 3.2, "1000 T nm": 59.0}, "HSE06": {"100 T nm": 3.3, "1000 T nm": 63.0}, "r²SCAN with spin–orbit coupling": {"100 T nm": 3.9, "1000 T nm": 78.0}}, "longitudinal_mean": {"r²SCAN": {"100 T nm": 1.7, "1000 T nm": 27.0}, "PBEsol": {"100 T nm": 1.9, "1000 T nm": 29.0}, "LAK": {"100 T nm": 1.6, "1000 T nm": 25.0}, "HSE06": {"100 T nm": 1.6, "1000 T nm": 25.0}, "r²SCAN with spin–orbit coupling": {"100 T nm": 1.6, "1000 T nm": 24.0}}, "in_r²SCAN_at_100_T_nm": {"field along x": {"current along x": 1.5, "current along y": 3.0, "current along z": 2.7}, "field along y": {"current along x": 3.7, "current along y": 2.1, "current along z": 4.7}, "field along z": {"current along x": 2.9, "current along y": 3.8, "current along z": 1.6}}}, "Fermi_surface": {"r²SCAN": {"rho_lambda_1e-16_ohm_m2": {"xx": 21.6, "xz": -2.15, "yy": 39.4, "zx": -2.15, "zz": 24.9, "mean": 26.7}, "mean_speed_1e5_m_s": 5.98, "ballistic_conductance_1e15_S_m2": {"(001)": 0.297, "(100)": 0.322, "(010)": 0.216, "(110)": 0.278, "(101)": 0.321, "(011)": 0.248, "(111)": 0.294}}, "PBEsol": {"rho_lambda_1e-16_ohm_m2": {"xx": 20.7, "xz": -1.7, "yy": 35.9, "zx": -1.7, "zz": 23.4, "mean": 25.1}, "mean_speed_1e5_m_s": 5.63, "ballistic_conductance_1e15_S_m2": {"(001)": 0.313, "(100)": 0.337, "(010)": 0.233, "(110)": 0.293, "(101)": 0.336, "(011)": 0.267, "(111)": 0.31}}, "LAK": {"rho_lambda_1e-16_ohm_m2": {"xx": 22.5, "xz": -2.52, "yy": 42.0, "zx": -2.52, "zz": 27.0, "mean": 28.2}, "mean_speed_1e5_m_s": 6.19, "ballistic_conductance_1e15_S_m2": {"(001)": 0.28, "(100)": 0.309, "(010)": 0.204, "(110)": 0.265, "(101)": 0.303, "(011)": 0.231, "(111)": 0.279}}, "HSE06": {"rho_lambda_1e-16_ohm_m2": {"xx": 21.7, "xz": -2.27, "yy": 42.8, "zx": -2.27, "zz": 26.0, "mean": 27.6}, "mean_speed_1e5_m_s": 6.77, "ballistic_conductance_1e15_S_m2": {"(001)": 0.288, "(100)": 0.319, "(010)": 0.203, "(110)": 0.269, "(101)": 0.312, "(011)": 0.236, "(111)": 0.285}}, "r²SCAN with spin–orbit coupling": {"rho_lambda_1e-16_ohm_m2": {"xx": 21.8, "xz": -2.12, "yy": 40.3, "zx": -2.12, "zz": 25.1, "mean": 27.0}, "mean_speed_1e5_m_s": 5.91, "ballistic_conductance_1e15_S_m2": {"(001)": 0.294, "(100)": 0.318, "(010)": 0.212, "(110)": 0.273, "(101)": 0.317, "(011)": 0.245, "(111)": 0.29}}}, "at_0_K": {"Hall_coefficient_1e-10_m3_C": {"r²SCAN": {"equal_mean_free_paths": {"xx": 0.543, "xz": -2.53, "yy": 1.9, "zx": -2.18, "zz": 0.867, "mean": 1.1}, "equal_relaxation_times": {"xx": -0.242, "xz": 0.166, "yy": 6.0, "zx": -0.06, "zz": 1.57, "mean": 2.44}}}, "largest_change_of_a_component_with_finer_meshes_and_sheets_in_r²SCAN": {"equal_mean_free_paths": {"1e-10_m3_C": 0.014, "percent_of_the_largest_component": 0.5}, "equal_relaxation_times": {"1e-10_m3_C": 0.013, "percent_of_the_largest_component": 0.2}}}, "copper_calculated_likewise": {"Hall_coefficient_at_295_K_1e-10_m3_C": {"with_the_phonons'_scattering": {"r²SCAN": -0.399, "PBEsol": -0.389, "RPBE": -0.477}, "equal_mean_free_paths": {"r²SCAN": -0.357, "PBEsol": -0.358, "LAK": -0.35, "HSE06": -0.375}, "equal_relaxation_times": {"r²SCAN": -0.452, "PBEsol": -0.453, "LAK": -0.444, "HSE06": -0.472}}, "transverse_magnetoresistance_at_100_T_nm_percent": {"r²SCAN": 0.027, "PBEsol": 0.027, "LAK": 0.027, "HSE06": 0.028}}, "structure_in_r²SCAN": {"conventional_cell": {"lengths_A": [6.4034, 6.3953, 8.7787], "angles_deg": [90.0, 92.91, 90.0]}, "primitive_vectors_A": [[6.4034, 0.0, 0.0], [0.0, 6.3953, 0.0], [-0.4451, 0.0, 8.7674]], "fractional_sites": [["Rh", 0.2605, 0.1308, 0.8311], ["Rh", 0.7395, 0.6308, 0.6689], ["Rh", 0.7395, 0.8692, 0.1689], ["Rh", 0.2605, 0.3692, 0.3311], ["Ga", 0.0, 0.0, 0.0], ["Ga", 0.0, 0.5, 0.5], ["Ga", 0.1, 0.7063, 0.2187], ["Ga", 0.9, 0.2063, 0.2813], ["Ga", 0.9, 0.2937, 0.7813], ["Ga", 0.1, 0.7937, 0.7187], ["Ga", 0.2181, 0.1068, 0.5427], ["Ga", 0.7819, 0.6068, 0.9573], ["Ga", 0.7819, 0.8932, 0.4573], ["Ga", 0.2181, 0.3932, 0.0427], ["Ga", 0.3911, 0.6921, 0.4962], ["Ga", 0.6089, 0.1921, 0.0038], ["Ga", 0.6089, 0.3079, 0.5038], ["Ga", 0.3911, 0.8079, 0.9962], ["Ga", 0.3958, 0.0021, 0.2741], ["Ga", 0.6042, 0.5021, 0.2259], ["Ga", 0.6042, 0.9979, 0.7259], ["Ga", 0.3958, 0.4979, 0.7741]]}, "notes_on_the_results": {"doubts": ["In HSE06 the program warned of a possible lower state, with a gap or unpaired spins, though true metals can get that warning too. None was searched for."]}, "run_times": ["r²SCAN relaxation of the crystal, with a search for lower electronic states, in our DFT code (22 atoms): 1,422 s on 32 vCPUs (Intel Xeon).", "r²SCAN Fermi sheets at 295 K, with their orbits in a magnetic field, in our DFT code, in which at least one calculation stopped for want of memory: 465 s on 16 vCPUs (AMD EPYC 9755).", "r²SCAN Fermi sheets at 295 K, with their orbits in a magnetic field, in our DFT code (22 atoms): 417 s on 16 vCPUs (Intel Xeon).", "r²SCAN Fermi sheets at 0 K, with their orbits in a magnetic field, in our DFT code, 2 runs (22 atoms): 328 to 483 s each on 16 vCPUs (AMD EPYC 9755, Intel Xeon).", "PBEsol Fermi sheets at 295 K, with their orbits in a magnetic field, in our DFT code, in which at least one calculation stopped for want of memory: 734 s on 16 vCPUs (Intel Xeon).", "PBEsol Fermi sheets at 295 K, with their orbits in a magnetic field, in our DFT code (22 atoms): 235 s on 16 vCPUs (Intel Xeon).", "LAK Fermi sheets at 295 K, with their orbits in a magnetic field, in our DFT code (22 atoms): 816 s on 16 vCPUs (AMD EPYC 9755).", "HSE06 Fermi sheets at 295 K, with their orbits in a magnetic field, in our DFT code (22 atoms): 1,107 s on 16 vCPUs (Intel Xeon).", "r²SCAN with spin–orbit coupling Fermi sheets at 295 K, with their orbits in a magnetic field, in our DFT code, in which at least one calculation stopped for want of memory: 1,682 s on 16 vCPUs (AMD EPYC).", "r²SCAN with spin–orbit coupling Fermi sheets at 295 K, with their orbits in a magnetic field, in our DFT code (22 atoms): 931 s on 16 vCPUs (AMD EPYC 9755).", "r²SCAN Fermi sheets at 295 K, for the sum over their triangles, in our DFT code (22 atoms): 439 s on 16 vCPUs (AMD EPYC).", "PBEsol Fermi sheets at 295 K, for the sum over their triangles, in our DFT code (22 atoms): 101 s on 16 vCPUs (AMD EPYC).", "r²SCAN with spin–orbit coupling Fermi sheets at 295 K, for the sum over their triangles, in our DFT code (22 atoms): 300 s on 16 vCPUs (AMD EPYC)."]}